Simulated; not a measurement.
{"formula": "V2(SO4)3", "space_group": "C2/c", "property": "dielectric response", "method": {"name": "r²SCAN+U (U = 1 eV on V) finite displacements for the vibrations and the Born charges, by forces and Berry phases, and HSE06 perturbation theory for the electronic permittivity, at 0 K, in its magnetic order", "program": "dft", "known_error": "In our tests of this method on magnetic insulators in which HSE06 gave a value, most of them with a U, the electronic permittivity was typically 5% from the measured one (12 crystals, whose mean errors reached 10%), and the static one typically 7% (15, many measured at room temperature, whose mean errors reached 21%)."}, "notes": ["Perturbation theory here doesn't take r²SCAN with spin, so the electronic permittivity is HSE06's, on the same structure.", "The indices and the reflectance, at normal incidence, hold well below the gap and above the vibrations, and the polarisability is by Clausius and Mossotti's relation. A single permittivity is a mean over directions, and the single index and the reflectance follow from the mean electronic permittivity. The principal indices are listed lowest first, and the birefringence is their spread.", "Tensors have x along a and y in the plane of a and b, and a Born tensor is that of the atom at its site's listed position, with a row for each direction of the field. An element's sites are numbered in the structure's order.", "The listed frequencies are harmonic, at Γ and transverse, with each degenerate set given once. Stability away from Γ wasn't calculated.", "The remaining notes are on the crystal's structure and ground state.", "In our tests on oxides, the gap in r²SCAN with a U missed measured ones by 0.5 eV on average, and was about as often too wide as too narrow.", "r²SCAN+U can choose the wrong magnetic order, or give one to a crystal that really has none."], "caution": "Some of these results are doubtful; see the notes after them.", "values": {"static_permittivity": 8.86, "electronic_permittivity": 3.13, "ionic_permittivity": 5.73, "refractive_index": 1.77, "principal_refractive_indices": [1.732, 1.779, 1.793], "birefringence": 0.061, "reflectance_below_the_gap": 0.077, "electronic_polarisability_Å3_per_formula_unit": 19.8, "static_permittivity_tensor": [[7.04, 0, -1.41], [0, 9.15, 0], [-1.41, 0, 10.4]], "electronic_permittivity_tensor": [[3.04, 0, -0.07], [0, 3.21, 0], [-0.07, 0, 3.12]], "born_charges_e": [{"site": "V", "mean": 4.08, "tensor": [[3.95, -0.14, -0.36], [-0.72, 4.26, -0.28], [-0.33, -0.49, 4.03]]}, {"site": "S1", "mean": 4.89, "tensor": [[4.38, 0, -0.45], [0, 5.2, 0], [-0.65, 0, 5.1]]}, {"site": "S2", "mean": 4.13, "tensor": [[3.62, 0.02, 0.06], [-1.13, 4.45, 0.61], [0.12, 1.15, 4.31]]}, {"site": "O1", "mean": -1.61, "tensor": [[-2.57, 0.21, -0.7], [0.65, -1.02, 0.2], [-0.85, 0.01, -1.24]]}, {"site": "O2", "mean": -1.99, "tensor": [[-2.3, 0.97, 1.0], [1.24, -1.87, -0.75], [1.29, -0.75, -1.81]]}, {"site": "O3", "mean": -1.92, "tensor": [[-1.03, 0.4, -0.22], [0.58, -2.47, 1.32], [-0.39, 1.21, -2.27]]}, {"site": "O4", "mean": -1.94, "tensor": [[-1.02, -0.44, 0.1], [-0.55, -3.47, 0.83], [0.19, 1.31, -1.34]]}, {"site": "O5", "mean": -1.15, "tensor": [[-1.02, -0.3, 0.18], [-0.07, -1.31, 0.19], [0.11, 0.06, -1.12]]}, {"site": "O6", "mean": -2.03, "tensor": [[-1.82, 0, 0.16], [0.14, -1.17, -0.85], [0.17, -0.69, -3.12]]}], "infrared_active_frequencies_cm-1": [89, 96, 121, 138, 147, 169, 172, 184, 184, 198, 213, 224, 251, 268, 273, 276, 307, 313, 340, 362, 364, 416, 441, 455, 458, 493, 501, 579, 580, 588, 594, 600, 620, 641, 674, 677, 801, 824, 1014, 1017, 1072, 1083, 1099, 1099, 1171, 1193, 1349, 1351], "permittivity_that_each_adds": [0.38, 0.26, 0.09, 0.0, 0.07, 0.04, 0.09, 0.2, 0.1, 0.05, 0.0, 0.37, 0.14, 0.26, 0.03, 0.41, 0.18, 0.6, 0.37, 0.19, 0.51, 0.03, 0.09, 0.01, 0.0, 0.06, 0.04, 0.02, 0.0, 0.01, 0.04, 0.0, 0.01, 0.02, 0.01, 0.05, 0.25, 0.04, 0.02, 0.2, 0.16, 0.01, 0.03, 0.1, 0.15, 0.01, 0.02, 0.02], "other_optical_frequencies_cm-1": [81, 102, 102, 112, 123, 137, 163, 166, 170, 182, 200, 205, 206, 228, 238, 255, 275, 277, 285, 314, 322, 336, 357, 364, 419, 447, 448, 468, 497, 498, 581, 586, 593, 608, 609, 611, 640, 670, 682, 839, 889, 1009, 1025, 1078, 1080, 1091, 1093, 1113, 1202, 1371, 1375], "highest_polar_longitudinal_frequency_cm-1": 1376}, "structure": {"cell": {"a": 12.728, "b": 7.934, "c": 8.643, "beta": 113.5}, "sites": [["V", "8f", 0.127, 0.2421, 0.0194], ["S", "4e", 0, 0.4408, 0.25], ["S", "8f", 0.1438, 0.135, 0.6644], ["O", "8f", 0.0198, 0.125, 0.6181], ["O", "8f", 0.0681, 0.3335, 0.1861], ["O", "8f", 0.0789, 0.4527, 0.8866], ["O", "8f", 0.1858, 0.0367, 0.1485], ["O", "8f", 0.1787, 0.2616, 0.5795], ["O", "8f", 0.2, 0.1682, 0.8584]], "relaxed_in": "r²SCAN+U (U = 1 eV on V)", "starting_structure": "a calculated one from the Alexandria database"}, "ground_state": {"method": "r²SCAN+U", "program": "dft", "energy_above_hull_meV_per_atom": 59, "magnetic_order": "ferromagnetic"}, "notes_on_the_results": {"notes": ["Of the 5.73 that the ions add to the mean permittivity, 0.60 comes from the vibration at 313 cm⁻¹ (kinetic energy 65% O and 34% V) and 0.51 from that at 364 cm⁻¹ (49% V and 47% O). The lowest vibration that adds 0.1 or more is at 89 cm⁻¹ (89% O), and adds 0.38. The polar vibrations' mean frequency, weighted by what each adds and taken over inverse squares, is 204 cm⁻¹.", "The lowest optical vibration's kinetic energy is 88% O, and the highest one's 58% O and 42% S.", "Where the gap without exact exchange is narrow or closed, as it is here, HSE06's electronic permittivity can be far off.", "The structure's symmetry forbids piezoelectricity.", "A comparison in PBEsol, with a U of 2.4 eV on V, on the crystal relaxed again, gave no result. One of its runs stopped before its end. That relaxation, and any run in PBEsol with phonons or Berry phases, count in this record's times, but not in its values.", "The remaining notes are on the crystal's structure and ground state.", "The crystal lies 59 meV per atom above another structure of this formula, one from the Materials Project in space group P2_1/c."]}, "run_times": {"this_property": ["r²SCAN+U finite-difference Γ-point phonons with their ground state (34 atoms, 60 k-points, spin-polarised): 43 min on 16 vCPUs (Intel Xeon).", "r²SCAN+U single point with Berry-phase polarisation, 52 runs (34 atoms, 5×5×5 k-mesh, spin-polarised): 70 s to 4.9 min each on 16 vCPUs, summing to 2.3 h.", "HSE06 single point (34 atoms, 24 k-points, spin-polarised): 26 min on 16 vCPUs (Intel Xeon).", "HSE06 DFPT permittivity and Born charges with their ground state (34 atoms, 24 k-points, further k-points of its own for the field's response, spin-polarised): 15 min on 32 vCPUs (Intel Xeon).", "PBEsol+U single point, 2 runs (34 atoms, 24 k-points, spin-polarised): 24 to 45 s each on 4 vCPUs (Intel Xeon).", "PBEsol+U single point (34 atoms, 96 k-points, spin-polarised): 16 s on 16 vCPUs (AMD EPYC).", "PBEsol+U search for the lowest filling of the orbitals (34 atoms, 9 k-points, spin-polarised, light settings): 4.3 min on 4 vCPUs (Intel Xeon).", "PBEsol+U relaxation (34 atoms, 24 k-points, spin-polarised, 9 steps): 18 s on 16 vCPUs (AMD EPYC).", "PBEsol+U single point with band energies, 2 runs (34 atoms, 96 k-points, spin-polarised): 38 s (bands at 61 k-points) and 60 s (bands at 5 k-points) on 16 vCPUs.", "PBEsol+U DFPT Γ-point phonons, permittivity and Born charges with their ground state, unfinished (34 atoms, 60 k-points, spin-polarised): 2.1 h on 16 vCPUs (Intel Xeon).", "Together these used 98 vCPU-hours."]}}